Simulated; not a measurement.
{"formula": "NaBeScTe3", "space_group": "Cmcm", "property": "relaxed structure and formation energy", "method": {"name": "r²SCAN+rVV10", "program": "dft"}, "notes": ["A learned potential took the relaxation's first steps, and DFT finished it. No distortion of lower symmetry was looked for, except any that an order of spins or orbitals brings, so the crystal may be unstable against one.", "The values with spin–orbit coupling rest on a further run, with no atom moved. All the others leave it out.", "The hull is built from a list of measured and predicted phases of these elements, in the same method. Most of those were relaxed by a learned potential and then loosely by DFT, which in a few left the potential's cell as it was.", "In our tests the cohesive energies of 22 transition metals missed by 0.4 eV per atom on average, and a compound carries its elements' errors in proportion.", "A label such as Te1 counts that element's sites, in the structure's order.", "The formation energy is relative to bcc Na, hcp Be, hcp Sc (ferromagnetic in r²SCAN+rVV10, unlike the real metal; the moments lower that metal by about 40 meV per Sc atom) and trigonal Te.", "Our list of phases has no other structure of this formula, so none was compared.", "Without spin–orbit coupling, a narrow gap in r²SCAN+rVV10 of a compound of Sb, Te, Hg or Tl can be too wide as well as too narrow.", "With spin–orbit coupling a gap in r²SCAN+rVV10 is usually too narrow, so it needn't be nearer the real one than the gap without."], "values": {"formation_energy_eV_per_atom": -1.032, "energy_above_hull_meV_per_atom": 61, "cohesive_energy_eV_per_atom": 3.82, "band_gap_eV": 1.08, "gap_is_direct": false, "least_direct_gap_eV": 1.2, "density_g_per_cm3": 4.74, "volume_Å3_per_atom": 26.84, "magnetic_order": "none", "formation_energy_with_spin_orbit_eV_per_atom": -1.023, "band_gap_with_spin_orbit_eV": 0.83, "least_direct_gap_with_spin_orbit_eV": 0.91, "dimensions_of_bonding": 3, "is_polar": false, "nearest_neighbours_Å": {"Be–Te": 2.46, "Sc–Te": 2.9, "Na–Te": 3.25}, "neighbours": {"Na": "6 Te (4 at 3.25 and 2 at 3.30 Å) [NaTe₆ trigonal prism; 2 more Te at 3.96 Å]", "Be": "4 Te (2 at 2.46 and 2 at 2.54 Å) [BeTe₄ tetrahedron]", "Sc": "6 Te (4 at 2.90 and 2 at 2.96 Å) [ScTe₆ octahedron]", "Te1": "2 Be at 2.54 Å (106° apart), 2 Sc at 2.96 Å and 2 Na at 3.30 Å", "Te2": "1 Be at 2.46 Å, 2 Sc at 2.90 Å and 2 Na at 3.25 Å"}, "shortest_distances_of_other_pairs_Å": {"Be–Sc": 3.46, "Na–Be": 3.66}, "lowest_mixture_of_other_formulas": [{"formula": "NaScTe2", "space_group": "R-3m", "share_of_atoms": 0.667, "formation_energy_eV_per_atom": -1.409, "structure_is_by_analogy": true}, {"formula": "BeTe", "space_group": "F-43m", "share_of_atoms": 0.333, "formation_energy_eV_per_atom": -0.461, "structure_is_from": "the Materials Project"}], "energy_above_that_mixture_meV_per_atom": 61}, "structure": {"cell": {"a": 4.071, "b": 14.332, "c": 11.04}, "sites": [["Na", "4c", 0, 0.2438, 0.25], ["Be", "4c", 0, 0.5316, 0.25], ["Sc", "4a", 0, 0, 0], ["Te", "4c", 0, 0.9252, 0.25], ["Te", "8f", 0, 0.367, 0.5706]], "relaxed_in": "r²SCAN+rVV10", "before_relaxation": {"source": "a calculated one from the Open Quantum Materials Database", "space_group": "Cmcm", "cell": {"a": 4.062, "b": 14.527, "c": 11.052}, "sites": [["Na", "4c", 0, 0.2438, 0.25], ["Be", "4c", 0, 0.5318, 0.25], ["Sc", "4a", 0, 0, 0], ["Te", "4c", 0, 0.9265, 0.25], ["Te", "8f", 0, 0.3675, 0.5704]]}}, "notes_on_the_results": {"notes": ["Through its 6 Te, Na shares faces with 2 Na, edges with 3 Be and 2 Sc, and corners with 2 Be and 8 Sc. Through its 4 Te, Be shares edges with 3 Na and 4 Sc, and corners with 2 Na and 2 Be (Be–Te–Be 106°). Through its 6 Te, Sc shares edges with 2 Na, 4 Be and 2 Sc, and corners with 8 Na and 2 Sc (Sc–Te–Sc 138°).", "No moments survive from a start with parallel spins.", "The band gap is indirect, from Γ to the zone-boundary point k = (0, 1, 0). The least direct gap lies at the zone-boundary point k = (0, 1, 0). Here k is in the reciprocal axes of the conventional cell."], "on_the_method": {"known_error": "On compounds with a large volume per atom in our tests, it missed measured formation enthalpies by 0.06 eV per atom and volumes by 1.7% on average. Its competing phases and elements may have used any of our builds. Put on one zero, their energies agreed within 0.13 meV per atom in nine of ten, but about one magnetic run in fifty ended in another state."}}, "run_times": {"relaxation_and_ground_state": ["The learned potential PET-MAD, first guess at the structure, which DFT may not use (12 atoms): 9 s on 4 vCPUs (AMD EPYC).", "r²SCAN+rVV10 single point, 3 runs (12 atoms): from 13 s (24 k-points) to 28 s (24 k-points, spin-polarised) on 4 vCPUs (Intel Xeon), summing to 67 s.", "r²SCAN+rVV10 relaxation (12 atoms, 24 k-points, 6 steps): 13 s on 4 vCPUs (AMD EPYC).", "r²SCAN+rVV10 single point with band energies (12 atoms, 40 k-points, bands at 52 k-points): 8 s on 16 vCPUs (Intel Xeon).", "r²SCAN+rVV10 single point with band energies (12 atoms, 40 k-points, bands at 8 k-points): 16 s on 4 vCPUs (Intel Xeon).", "r²SCAN+rVV10+SOC single point with band energies, 2 runs (12 atoms, 24 k-points): 9 s (bands at 7 k-points) and 27 s (with a search for the band edges over many further k-points) on 16 vCPUs (Intel Xeon).", "Together these used 19 vCPU-minutes."]}}